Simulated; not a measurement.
{"formula": "Ag2AsCl5", "space_group": "P1", "property": "band gap", "method": {"name": "HSE06, without phonons or spin–orbit coupling, but for the values that name the coupling", "program": "dft", "known_error": "In our tests on 80 compounds of Cu or Ag, HSE06 missed the measured gap by 0.35 eV on average, and was usually too narrow."}, "notes": ["HSE06's band edges were sought on its k-mesh, at points where the ground state's bands lie at or near their edges, and where its own levels pointed to a narrower gap. So a place that symmetry doesn't fix is usually taken from those bands, and is only rough.", "Coordinates of k are in the reciprocal axes of the conventional cell."], "caution": "The crystal's structure or ground state is in some doubt; see the notes after the results.", "values": {"band_gap_eV": 3.02, "gap_type": "indirect", "valence_top_at": "zone-boundary point k = (0, 0, 0.5)", "conduction_bottom_at": "near k = (0.01, 0.21, 0.36)", "least_direct_gap_eV": 3.08, "least_direct_gap_at": "near k = (−0.01, 0.08, 0.36)", "band_gap_with_spin_orbit_eV": 2.96}, "structure": {"cell": {"a": 4.001, "b": 6.086, "c": 8.65, "alpha": 72.06, "beta": 80.05, "gamma": 78.49}, "sites": [["Ag", "1a", 0, 0, 0], ["Ag", "1a", 0.0395, 0.4478, 1.0703], ["As", "1a", 0.3711, 0.2843, 0.5031], ["Cl", "1a", -0.0229, 0.581, 0.3854], ["Cl", "1a", 0.075, -0.0076, 0.5919], ["Cl", "1a", 0.5636, 0.7452, 0.9413], ["Cl", "1a", 0.2975, 0.3704, 0.744], ["Cl", "1a", 0.5188, 0.1421, 0.1944]], "relaxed_in": "r²SCAN+rVV10", "starting_structure": "a calculated one from the Alexandria database"}, "ground_state": {"method": "r²SCAN+rVV10", "program": "dft", "energy_above_hull_meV_per_atom": 60, "band_gap_eV": 2.1, "magnetic_order": "none"}, "notes_on_the_results": {"notes": ["At their nearest, the two edges' k-points lie 0.28 Å⁻¹ apart.", "The gap with spin–orbit coupling is HSE06's, less the 0.06 eV that the coupling takes from the gap in r²SCAN on this structure.", "The remaining notes are on the crystal's structure and ground state.", "The crystal's relaxation moved far from the starting structure."]}, "run_times": {"this_property": ["HSE06 single point with band energies (8 atoms, 64 k-points, bands at 3 k-points): 26 s on 16 vCPUs (Intel Xeon).", "r²SCAN single point (8 atoms, 60 k-points): 14 s on 4 vCPUs (Intel Xeon).", "r²SCAN single point (8 atoms, 216 k-points): 18 s on 16 vCPUs (Intel Xeon).", "r²SCAN single point with band energies (8 atoms, 60 k-points, bands at 187 k-points): 7 s on 16 vCPUs (AMD EPYC).", "r²SCAN single point with band energies, 2 runs (8 atoms, 60 k-points): 18 s (bands at 15 k-points) and 20 s (bands at 23 k-points) on 4 vCPUs (Intel Xeon).", "r²SCAN+SOC single point with band energies (8 atoms, 60 k-points, with a search for the band edges over many further k-points): 31 s on 16 vCPUs (Intel Xeon).", "Together these used 25 vCPU-minutes.", "Of these, the runs added for a study of the band edges with spin–orbit coupling (methods run: r²SCAN, r²SCAN+SOC) used 18 vCPU-minutes.", "A calculation may also rest on runs that weren't added for it."]}}